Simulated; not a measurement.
{"material": "amorphous C₈₄H₁₆ at 2.665 g/cm³", "nominal_atomic_percent": {"C": 84.0, "H": 16.0}, "how_its_cells_were_made": "Learned potentials (NEPs) cooled 6 melts of about 112 atoms (starting temperature 4000 K) at 35 to 140 K/ps, at the stated density. Of several coolings of each, the amorphous one of lowest energy was annealed by the learned potential PET-MAD. The amorphous ones were 4 from NEP89. VASP, in r²SCAN+rVV10 without spin, then relaxed each glass's atoms at 0 K. Springs hindered gas molecules from forming while it was hot. The density is an input. So fast a quench leaves far more dangling bonds than a real film has, and the composition may really crystallise or unmix.", "cell": "Number 3 of 4. One cell's values scatter about the glass's.", "atoms_in_the_cell": {"C": 94, "H": 18}, "structure": {"method": "A learned potential's quench, last relaxed in r²SCAN+rVV10 by our DFT code.", "cubic_cell_side_angstrom": 8.941, "positions_angstrom": {"C": [[3.95, 2.5, 3.93], [3.03, 2.03, 4.97], [6.18, 0.06, 2.24], [0.96, 0.25, 2.24], [0.65, 0.71, 4.89], [7.52, 8.68, 2.05], [8.26, 4.94, 5.01], [5.13, 8.33, 1.44], [4.4, 1.53, 3.06], [7.57, 8.16, 6.46], [4.69, 4.34, 5.32], [1.68, 4.11, 0.59], [1.3, 8.06, 5.19], [1.06, 1.39, 7.38], [5.95, 0.98, 4.65], [8.44, 3.02, 8.36], [8.64, 2.74, 3.51], [2.66, 6.48, 7.38], [8.94, 6.07, 4.59], [0.17, 6.5, 3.22], [2.34, 5.14, 5.46], [7.05, 4.73, 0.47], [2.47, 5.42, 0.76], [1.65, 0.04, 7.56], [4.26, 4.59, 2.86], [5.94, 3.45, 5.49], [2.67, 8.39, 0.81], [8.55, 1.21, 3.84], [3.42, 7.42, 6.52], [4.88, 3.12, 0.77], [0.14, 1.64, 8.53], [5.71, 1.1, 3.16], [2.64, 0.2, 8.65], [7.98, 6.47, 2.41], [1.38, 8.02, 1.5], [2.2, 7.51, 4.03], [3.82, 8.63, 1.64], [0.69, 4.06, 8.32], [8.58, 2.74, 5.88], [6.24, 4.93, 1.66], [1.88, 2.39, 2.18], [3.42, 0.47, 2.79], [4.79, 1.03, 7.85], [3.69, 1.23, 8.65], [3.41, 8.55, 4.02], [4.99, 4.25, 1.65], [5.77, 8.51, 4.95], [3.7, 2.39, 0.51], [2.93, 6.18, 4.48], [0.16, 1.35, 6.14], [6.71, 4.03, 6.64], [5.48, 7.3, 0.47], [4.07, 6.76, 5.24], [2.47, 5.97, 2.13], [6.05, 1.95, 5.62], [7.85, 0.61, 6.81], [2.88, 2.9, 6.15], [0.61, 4.15, 1.64], [7.3, 3.35, 0.28], [6.1, 2.63, 0.17], [3.09, 6.21, 8.65], [5.94, 1.7, 8.06], [7.7, 2.98, 6.99], [2.99, 0.54, 5.13], [7.34, 5.79, 8.61], [6.55, 7.67, 5.72], [8.58, 3.52, 4.78], [2.04, 1.08, 2.85], [7.9, 7.47, 1.23], [0.34, 8.17, 8.09], [7.38, 5.26, 6.19], [1.56, 5.88, 6.61], [0.69, 3.13, 2.49], [4.39, 3.8, 3.98], [6.83, 1.7, 6.89], [8.29, 0.4, 8.24], [6.81, 5.69, 2.66], [6.85, 7.01, 0.29], [5.1, 5.76, 5.47], [2.48, 2.9, 1.08], [0.58, 6.9, 5.77], [0.57, 5.11, 7.46], [3.43, 4.25, 6.11], [1.9, 1.26, 4.37], [1.51, 7.04, 2.7], [8.17, 5.82, 7.37], [8.62, 0.41, 2.63], [4.56, 6.41, 8.84], [4.64, 7.79, 4.32], [3.32, 5.6, 3.12], [6.31, 6.23, 5.77], [2.37, 8.54, 6.19], [8.61, 7.26, 6.97], [0.36, 7.48, 0.53]], "H": [[4.73, 0.42, 6.97], [0.65, 1.59, 0.53], [8.78, 4.87, 1.57], [5.06, 5.66, 8.24], [1.84, 3.09, 6.31], [6.45, 3.68, 4.55], [7.65, 2.92, 3.04], [3.34, 2.41, 6.99], [4.24, 7.83, 7.11], [0.61, 6.43, 0.38], [6.42, 5.63, 3.67], [6.01, 4.23, 7.44], [7.43, 0.2, 8.85], [4.98, 7.25, 3.43], [3.61, 4.56, 7.14], [1.67, 4.48, 4.91], [7.6, 1.07, 4.3], [1.83, 2.1, 7.42]]}}, "density": {"method": "It's an input.", "g_per_cm3": 2.67}, "pressure": {"method": "The static pressure at that density, in r²SCAN+rVV10 by our DFT code.", "known_error": "It was within 1.5 GPa of VASP's in 19 films. It depends on the quench, and isn't a prediction of a deposited film's stress.", "caution": "Some of these results are doubtful; see the notes after them.", "gpa": 13.7, "notes_on_the_results": {"caution": ["At this density the quenched network is strongly compressed, so the values below aren't those of a film that is free of stress."]}}, "thermal_conductivity": {"method": "Calculated by the harmonic theory of Allen and Feldman, in r²SCAN+rVV10 without spin, by our plane-wave PAW DFT code. That relaxed the cell's atoms again at its volume, to 0.003 eV/Å, and found its force constants by perturbation theory, at 500 eV and the k-point (¼, ¼, ¼). They were interpolated to 4×4×4 wavevectors. The long-ranged forces of the Born charges are left out in this cell, where the filled and empty levels at that k-point, which may be a defect's, lie within 0.5 eV, and the levels there are smeared by 0.05 eV. A mode's diffusivity sums its couplings to the others by the heat flux, and we gave that sum's delta function a Gaussian's standard deviation of 2.9 meV, which is four spacings of the lower half of the modes. The modes have Bose–Einstein statistics, and the structure is frozen at every temperature. Anharmonicity, the long free paths of sound waves, any electrons' heat and a film's interfaces are left out.", "known_error": "It failed its check, and can read far too low. For 17 films of silicon nitride, silicon and carbon at room temperature, it gave a median 0.7 of the measured value, and 0.4 to 1.0 for eight in ten. It told them apart no better than one constant does. Hydrogenated silicon came out at a third of the measured value, and a bulk diamond-like carbon at under a tenth. Three carbon films read 0.8 to 1.5 at room temperature, and 0.4 to 0.9 at 100 K.", "cautions": ["Some of these results are doubtful; see the notes after them."], "at_300_k_w_per_m_k": 1.75, "along_x_y_and_z_at_300_k_w_per_m_k": [1.91, 1.79, 1.54], "by_temperature_w_per_m_k": {"100 K": 0.393, "150 K": 0.745, "200 K": 1.11, "250 K": 1.45, "300 K": 1.75, "400 K": 2.21, "500 K": 2.52, "600 K": 2.74}, "notes_on_the_results": {"cautions": ["In this cell, halving or doubling the Gaussian changes the value at 100 K by 33%."]}}, "notes_on_the_results": {"remarks": ["2 of the 6 melts ended with crystallites or stacked layers, and are left out."]}, "run_times": ["r²SCAN+rVV10 relaxation, perturbation theory and Allen–Feldman sums in our DFT code (112 atoms): 315 s on 16 vCPUs (AMD EPYC)."]}